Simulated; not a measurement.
{"material": "PdSb with Ag on 2 of 10 Pd sites", "family": "alloyed compounds of solder joints and wire bonds", "design": {"compound": "PdSb", "pad_additive": "Ag", "pad_percent": 20, "solder_additive": "none", "solder_percent": 30}, "formula": "Pd4AgSb5", "started_from": "a measured structure of the plain compound (Kim and Chao, Canadian Mineralogist 29, 401, 1991; Crystallography Open Database 1538673)", "space_group_of_that_start": "P6_3/mmc", "method": "r²SCAN, at 0 K, with the cell and atoms relaxed and without spin–orbit coupling", "check_against_measurements": {"summary": "For plain compounds the change of volume passed its check against diffraction, where differences between two missed by 1.6 percentage points (root mean square, 106 crystals), or 2.1 for those of Fe and Co (19). So did an additive's effect on it in alloys without Fe or Co, missing by 0.8 in 10 series. The heat was compared with calorimetry on 52 crystals, and on 11 additions, whose effects it missed by 3.7 kJ for each mole of atoms, against a bar of 2.5, and the energy above rivals is unchecked.", "properties": {"change of volume": {"bar": "missed, with an error in an additive's effect of 1.01 percentage points in alloys with Fe or Co, the only ones that missed, against a bar of 1 and 1.7 for predicting no change", "least_change_taken_as_resolved": "2.2 percentage points"}, "heat of reaction": {"bar": "missed, with an error in a change of 11 kJ for each mole of atoms, against a bar of 8 and 27 for predicting no change", "least_change_taken_as_resolved": "11.1 kJ/mol of atoms"}}}, "warnings": "The compound is in the lowest of the ordered structures that were tried, which isn't always the one that is known, and it may form only when hot or under pressure. Most measured compounds of Cu, Ni, Fe and Co give out more heat than is calculated, so a positive heat needn't mean that one doesn't form. The rivals are the elements and a list of binary compounds, calculated in the same way, with no solid solutions or ternary compounds. Phonons aren't tested.", "volume_change_on_forming_from_the_solid_elements_percent": -9.33, "heat_of_formation_kJ_per_mole_of_atoms": -31.9, "energy_above_its_rivals_kJ_per_mole_of_atoms": 3.44, "rivals_lowest_mixture_by_shares_of_the_atoms": {"Ag": 0.1, "PdSb": 0.6, "PdSb2": 0.3}, "largest_move_of_an_atom_on_relaxing_angstrom": 0.2, "largest_strain_of_the_cells_shape_percent": 1.3, "passes_the_test_of_stability": true, "test_of_stability": "On relaxing, no atom moves by over 0.6 Å and the cell's shape strains by at most 12%. The crystal also lies at most 5 kJ for each mole of atoms above its rivals, or, if the compound without additives already lies above its own rivals, at most 5 kJ more than that.", "volume_cubic_angstrom_per_atom": 21.307, "density_g_per_cm3": 8.903, "structure_before_relaxing": {"cell_angstrom": [[7.0611, 0.0, 0.0], [0.0, 7.2037, 0.0], [-0.9369, -3.6018, 8.4026]], "symbols": ["Ag", "Pd", "Sb", "Sb", "Ag", "Pd", "Sb", "Sb", "Pd", "Pd", "Sb", "Sb", "Pd", "Pd", "Sb", "Sb", "Pd", "Pd", "Sb", "Sb"], "fractional_positions": [[0.6, 0.3, 0.6], [0.3, 0.4, 0.8], [0.25, 0.08333, 0.5], [0.95, 0.51667, 0.7], [0.4, 0.7, 0.4], [0.1, 0.8, 0.6], [0.05, 0.48333, 0.3], [0.75, 0.91667, 0.5], [0.8, 0.9, 0.8], [0.5, 0.0, 0.0], [0.45, 0.68333, 0.7], [0.15, 0.11667, 0.9], [0.2, 0.1, 0.2], [0.9, 0.2, 0.4], [0.85, 0.88333, 0.1], [0.55, 0.31667, 0.3], [0.0, 0.5, 0.0], [0.7, 0.6, 0.2], [0.65, 0.28333, 0.9], [0.35, 0.71667, 0.1]]}, "structure_after_relaxing": {"cell_angstrom": [[7.0134, -0.0115, 0.0593], [-0.0116, 7.2511, 0.0138], [-0.8539, -3.6079, 8.3652]], "symbols": ["Ag", "Pd", "Sb", "Sb", "Ag", "Pd", "Sb", "Sb", "Pd", "Pd", "Sb", "Sb", "Pd", "Pd", "Sb", "Sb", "Pd", "Pd", "Sb", "Sb"], "fractional_positions": [[0.59891, 0.29531, 0.59931], [0.30649, 0.39412, 0.79971], [0.22239, 0.0905, 0.50377], [0.96772, 0.52093, 0.70131], [0.40109, 0.70469, 0.40069], [0.11227, 0.79659, 0.60156], [0.03228, 0.47907, 0.29869], [0.77761, 0.9095, 0.49623], [0.80348, 0.90122, 0.79899], [0.5, 0.0, -0.0], [0.44662, 0.69081, 0.71583], [0.14999, 0.11602, 0.90116], [0.19652, 0.09878, 0.20101], [0.88773, 0.20341, 0.39844], [0.85001, 0.88398, 0.09884], [0.55338, 0.30919, 0.28417], [-0.0, 0.5, -0.0], [0.69351, 0.60588, 0.20029], [0.65101, 0.2845, 0.9136], [0.34899, 0.7155, 0.0864]]}, "additives_sites": "One ordered arrangement, the lowest that the learned potential PET-MAD found on relaxing candidates. It also gave the starting volume.", "unused_percentage": "Where the design's additive is \"none\", nothing is added, and the percentage beside it has no effect.", "run_times": ["search of arrangements with the learned potential PET-MAD (20 atoms): 35 s on 16 vCPUs (AMD EPYC).", "r²SCAN relaxation of the cell, 2 runs (20 atoms): 248 to 637 s each on 16 vCPUs (AMD EPYC).", "r²SCAN bands in the DFT code (20 atoms): 99 s on 16 vCPUs (AMD EPYC)."]}